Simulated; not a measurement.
{"formula": "Ca2MgCu2", "space_group": "C2/c", "property": "plasma frequency and Fermi velocity", "method": {"name": "r²SCAN", "program": "The DFT code and BoltzTraP2 26.3.1", "known_error": "In our tests on 28 metals, its plasma frequencies missed the measured ones by 13% in the median and were mostly too high, most of all in the magnets Fe and FeSn, at 1.7 and 2.6 times the measured."}, "notes": ["BoltzTraP2 interpolated the bands from 2014 irreducible k-points. The sums over the Fermi surface are at 300 K, without spin–orbit coupling. The plasma frequency is Drude's, unscreened. All electrons are taken to have one mean free path λ, which isn't calculated. Correlations that make electrons heavier are left out."], "values": {"plasma_frequency_eV": 4.28, "rms_fermi_velocity_1e5_m_per_s": 5.47, "resistivity_times_mean_free_path_1e-16_ohm_m2": 16.1, "lowest_plasma_frequency_eV": 3.99, "highest_plasma_frequency_eV": 4.72, "resistivity_times_mean_free_path_along_best_axis_1e-16_ohm_m2": 14.0, "resistivity_times_mean_free_path_along_worst_axis_1e-16_ohm_m2": 17.7}, "structure": {"cell": {"a": 10.325, "b": 5.813, "c": 7.915, "beta": 103.52}, "sites": [["Ca", "8f", 0.1479, 0.1408, 0.1463], ["Mg", "4e", 0, 0.6228, 0.25], ["Cu", "8f", 0.1473, 0.3494, 0.5033]], "relaxed_in": "r²SCAN", "starting_structure": "a calculated one from the Alexandria database"}, "ground_state": {"method": "r²SCAN", "program": "dft", "energy_above_hull_meV_per_atom": 17, "magnetic_order": "none"}, "notes_on_the_results": {"notes": ["The plasma frequency is 4.72 eV at 12° from [10−1], 4.08 along b and 3.99 at 3° from [101], with a root mean square of 4.28. On their own k-mesh, these sums have 0.54 states per eV and atom at the Fermi level.", "The resistivity times λ is 14.0 × 10⁻¹⁶ Ω m² at 7° from [10−1], 17.0 along b and 17.7 at 8° from [101], with a harmonic mean of 16.1."]}, "run_times": {"this_property": ["r²SCAN single point with band energies, 8 runs (10 atoms, 200 k-points): from 11 s (bands at 93 k-points) to 32 s (bands at 1,007 k-points) on 16 vCPUs (AMD EPYC), summing to 3.0 min.", "BoltzTraP2, band interpolation and Boltzmann transport, 4 runs (10 atoms, 7 bands): from 3 s (93 irreducible k-points) to 25 s (2,014 irreducible k-points) on 4 vCPUs (AMD EPYC), summing to 41 s.", "Together these used 51 vCPU-minutes."]}}